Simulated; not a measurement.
{"formula": "Ca2Ir2ZnIn3", "space_group": "Cm", "property": "optical response and colour of a metal", "method": {"name": "r²SCAN", "program": "dft", "known_error": "In our tests on 21 metals, its reflectance near 633 nm missed the measured one by 4 percentage points in the median, but by 19 to 28 in copper, TiN and AuAl₂, and in an earlier test by 38 in VN."}, "notes": ["The spectrum is that of independent particles, without local fields or spin–orbit coupling. The free electrons' damping isn't calculated, but taken as 0.1 eV. The transitions between bands are smeared by 0.1 eV, and their lifetimes, which would smooth peaks and dips, are left out.", "A reflectance is a flat surface's at normal incidence, and the colour is that of its mirror reflection in daylight. They and ε are means over polarisations. The film is free-standing and has that mean ε, and the sunlight is AM1.5G. The sphere is far smaller than the wavelength, and a value for a range is a mean over photon energy. The dip is the lowest clear local minimum from 390 to 750 nm, and its place is only rough.", "The lowest plasmon is taken as the first energy at which ε₁ rises through zero with an ε₂ under 2, or under 5 if that zero is sharp. The strongest peak of energy loss can lie far higher. Over 8 eV ε₁ often grazes zero, so the plasmon can be many eV wide, and another zero could have counted. Its energy hasn't been tested against measurement."], "structure": {"cell": {"a": 10.454, "b": 4.206, "c": 7.843, "beta": 90.14}, "sites": [["Ca", "2a", 0, 0, 0], ["Ca", "2a", 0.1296, 0, 0.5238], ["Ir", "2a", 0.2791, 0, 1.001], ["Ir", "2a", 0.8427, 0, 0.511], ["Zn", "2a", 0.7247, 0, 0.8135], ["In", "2a", 0.4153, 0, 0.3063], ["In", "2a", 0.4157, 0, 0.7079], ["In", "2a", 0.7068, 0, 0.2031]], "relaxed_in": "r²SCAN", "starting_structure": "a calculated one from the Open Quantum Materials Database"}, "values": {"unscreened_plasma_energy_of_free_electrons_eV": 4.3, "least_unscreened_plasma_energy_over_polarisations_eV": 2.32, "polarisation_of_plasmon_and_onset": "in the direction in which the crystal conducts best", "lowest_plasmon_eV": 12.62, "interband_onset_eV": null, "reflectance_percent": {"450 nm": 46, "550 nm": 54, "633 nm": 55, "650 nm": 55}, "permittivity_at_633_nm": {"ε1": -3.9, "ε2": 17}, "dip_in_reflectance": {"wavelength_nm": 440, "reflectance_percent": 46}, "interband_ε2": {"0.5 eV": 57, "0.75 eV": 41, "1 eV": 27, "1.25 eV": 22, "1.5 eV": 17, "2 eV": 16, "3 eV": 13, "5 eV": 5.0}, "plasmonic_quality_−ε1/ε2_at_633_nm": 0.23, "colour_CIELAB": {"L*": 78, "a*": 0, "b*": 6, "C*": 6}, "sunlight_absorbed_by_an_opaque_piece_percent": 41, "daylight_through_a_10_nm_film_percent": 32, "width_of_hyperbolic_range_eV": 0.0, "absorption_of_a_small_sphere_in_water_um2_per_um3": {"400 to 700 nm": 19, "700 to 1350 nm": 6.3}, "mean_interband_ε2_from_800_to_2500_nm": 31}, "ground_state": {"method": "r²SCAN", "program": "dft", "energy_above_hull_meV_per_atom": 39, "magnetic_order": "none"}, "notes_on_the_results": {"notes": ["The free electrons' plasma energy is 4.30 eV (5.1 along c, 4.9 along b and 2.3 along a). The plasmon is given for light polarised in the direction in which the crystal conducts best. That polarisation's ε₁ first rises through zero at 3.06 eV, but with an ε₂ of 8.4 that is too damped to count as a plasmon. The lowest zero that is sharp, or has little loss, is the plasmon at 12.62 eV.", "For light polarised in the direction in which the crystal conducts best, the ε₂ of the transitions between bands is already over 1 at 0.3 eV, the lowest energy that is looked at, so no onset is given. A clear window, in which it stays under 1 just above the plasmon, is looked for only where the plasmon lies under 5 eV.", "At 633 nm, by axis, ε is −7.2 + 14i at 4° from c, −6.5 + 24i along b and 2.1 + 12i nearly perpendicular to the bc plane. Depending on the polarisation, the reflectance runs from 43 to 62%, a contrast of 19 points.", "The absorption of a small sphere of it in water has no strong, clear peak between 0.5 and 5 eV, but rises to 84 μm² per μm³ by 5 eV. The sphere's plasmon needs ε₁ near −3.5 and a small ε₂.", "From 1.53 eV to 3.37 eV, ε₁ is negative for one polarisation and positive for another, and that is the widest of several such stretches. But to count as hyperbolic it has to be larger in size than ε₂ in both, and no such range is 0.05 eV wide. Within that stretch it comes nearest at 2.44 eV, where ε is −5.3 + 9.2i along c and 5.6 + 12i along a."]}, "run_times": {"this_property": ["r²SCAN single point with independent-particle optics (8 atoms, 360 k-points, 125 bands, k·p interpolation between the k-points): 6.2 min on 4 vCPUs (Intel Xeon)."]}}